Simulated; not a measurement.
{"formula": "SrCa(CO3)2", "space_group": "Pmc2_1", "property": "piezoelectric response", "method": {"name": "r²SCAN, from the Berry phases and stresses of strained cells, the Born charges and the vibrations at Γ, at 0 K", "program": "dft", "known_error": "In our tests of r²SCAN on three crystals like wurtzite, d₃₃ was 2 to 20% from the measured one, and a soft crystal's coefficients, or those whose electrons' and atoms' parts largely cancel, can be much further off."}, "notes": ["The coefficients are the independent ones of one domain, in Voigt's notation, with x along a and y in the plane of a and b. e is for a held strain, and d for a free crystal.", "The remaining notes are on the crystal's structure and ground state.", "The gap in r²SCAN is typically 20 to 30% too narrow, by our tests."], "values": {"largest_longitudinal_e_C_per_m2": 0.2, "largest_longitudinal_d_pC_per_N": 4.7, "largest_shear_d_pC_per_N": 7.3, "size_of_hydrostatic_d_pC_per_N": 1.1, "largest_longitudinal_g_mV_m_per_N": 80.3, "largest_thickness_coupling_k2_percent": 0.4, "largest_shear_thickness_coupling_k2_percent": 1.9, "largest_clamped_film_e31f_C_per_m2": 0.34, "largest_harvesting_figure_GPa": 2.0, "e_C_per_m2": {"e15": 0.21, "e24": 0.1, "e31": 0.17, "e32": 0.27, "e33": -0.14}, "d_pC_per_N": {"d15": 6.5, "d24": 3.2, "d31": 2.9, "d32": 2.9, "d33": -4.7}, "elastic_constants_GPa": {"C11": 139, "C12": 26.9, "C13": 66.6, "C22": 154, "C23": 53.4, "C33": 104, "C44": 29.7, "C55": 32.5, "C66": 19.2}}, "structure": {"cell": {"a": 5.246, "b": 6.393, "c": 7.343}, "sites": [["Sr", "2a", 0, 0.1115, 0], ["Ca", "2b", 0.5, 0.4823, 0.2947], ["C", "2a", 0, 0.4139, 0.5835], ["C", "2b", 0.5, 0.0383, 0.3222], ["O", "2a", 0, 0.2436, 0.6702], ["O", "2b", 0.5, 0.1504, 0.881], ["O", "4c", 0.211, 0.4923, 0.041], ["O", "4c", 0.2884, 0.1372, 0.2967]], "relaxed_in": "r²SCAN", "starting_structure": "a calculated one from the Materials Project"}, "ground_state": {"method": "r²SCAN", "program": "dft", "energy_above_hull_meV_per_atom": 3, "magnetic_order": "none"}, "notes_on_the_results": {"notes": ["The longitudinal e is largest in size along (x, y, z) = (0.85, 0.00, 0.52), at +0.20 C/m². Of that, +0.16 comes from the electrons with the atoms held, and +0.04 from the atoms' shifts.", "A plate's most nearly longitudinal thickness vibration has a coupling k² of up to 0.4%, with the plate's normal along (x, y, z) = (0.83, 0.00, 0.56). Along it, the static permittivity with the cell held is 8.4, and the stiffness against stretching is 132 GPa. A shear thickness vibration's k² is up to 1.9%, with the normal along (x, y, z) = (0.38, 0.34, 0.86). Its motion is along (x, y, z) = (0.66, 0.51, −0.55), with an e of 0.17 C/m² in size and a stiffness at zero field of 23.9 GPa. The static permittivity along that normal is 7.0.", "In a film that its substrate holds in the plane, the transverse coefficient e₃₁,f, which is the charge on its faces for a stretch in the plane, is up to 0.34 C/m² in size, with the film's normal along (x, y, z) = (0.22, 0.00, 0.98). With that normal, e₃₁,f is +0.34 C/m² for a stretch along (x, y, z) = (0.00, 1.00, 0.00), against +0.20 for one across that. Of the +0.34, −0.07 comes from the electrons with the atoms held, and +0.41 from the atoms' shifts. The harvesting figure e₃₁,f²/ε is up to 2.0 GPa, with the normal along c, where the film's relative permittivity is 6.4.", "In size, the largest longitudinal d is 4.7 pC/N, along c. The largest voltage coefficient g of a plate with electrodes on its faces, which is d over the free crystal's permittivity, both along its normal, is 80.3 mV m/N, along c. The largest shear coefficient of any cut is 7.3 pC/N in size, with the field along (x, y, z) = (0.51, 0.00, 0.86), and the shear in a plane that contains the field. The hydrostatic coefficient, which is the polarisation that an equal pressure on all sides gives, is 1.1 pC/N in size. For a field along the polar axis, in whichever sense gives the larger result, the least of the three principal strain coefficients is −2.9 pC/N."]}, "run_times": {"this_property": ["r²SCAN DFPT Γ-point phonons, permittivity and Born charges with their ground state (20 atoms, 54 k-points, 54-point k-mesh for the density and further k-points of its own for the field's response): 51 s on 16 vCPUs (AMD EPYC).", "r²SCAN single point with Berry-phase polarisation, 7 runs (20 atoms, 80 k-points): 38 to 50 s each on 4 vCPUs (AMD EPYC), summing to 5.3 min.", "Together these used 35 vCPU-minutes."]}}